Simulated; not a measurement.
{"formula": "CaLaAuSn", "space_group": "F-43m", "property": "band gap", "method": {"name": "HSE06, without phonons or spin–orbit coupling, but for the values that name the coupling", "program": "dft", "known_error": "In our tests HSE06 closed several narrow gaps, of up to 0.3 eV, and an optical one of 0.75 eV. A zero can also be false where the real crystal has a lower symmetry."}, "caution": "The crystal's structure or ground state is in some doubt; see the notes after the results.", "values": {"band_gap_eV": 0.0, "band_gap_with_spin_orbit_eV": 0.0}, "structure": {"cell": {"a": 7.637}, "sites": [["Ca", "4a", 0, 0, 0], ["La", "4b", 0.5, 0.5, 0.5], ["Au", "4c", 0.25, 0.25, 0.25], ["Sn", "4d", 0.75, 0.75, 0.75]], "relaxed_in": "r²SCAN", "starting_structure": "a calculated one from the Alexandria database"}, "ground_state": {"method": "r²SCAN", "program": "dft", "energy_above_hull_meV_per_atom": 37, "band_gap_eV": 0.0, "band_gap_with_spin_orbit_eV": 0.0, "magnetic_order": "none"}, "notes_on_the_results": {"notes": ["The valence and conduction bands overlap, by at least 0.28 eV.", "When HSE06 is made self-consistent with spin–orbit coupling, any gap is still under 0.05 eV.", "The remaining notes are on the crystal's structure and ground state.", "The ground state's bands, in r²SCAN, touch or overlap only slightly, and that functional can close a real gap."]}, "run_times": {"this_property": ["HSE06 single point with band energies (4 atoms, 5×5×5 k-mesh, bands at 6 k-points): 13 s on 16 vCPUs (AMD EPYC).", "HSE06+SOC single point with band energies (4 atoms, 5×5×5 k-mesh, bands at 3 k-points): 85 s on 16 vCPUs (AMD EPYC).", "Together these used 26 vCPU-minutes."]}}